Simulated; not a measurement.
{"property": "XPS core-level shifts at a defect", "host": "zinc-blende CdTe", "formula": "CdTe", "space_group": "F-43m", "defect": "a vacancy of Te next to an interstitial H", "symbol": "v_Te–H_i(+1)", "charge": 1, "series": ["Core-level shifts of the host's atoms around an interstitial guest next to a vacancy of Te in zinc-blende CdTe"], "method": "Every value is calculated by DFT, and not measured, in the plane-wave PAW program VASP 6.6.1. The cell has 216 sites, on a lattice from r²SCAN in our DFT code, with one mean-value k-point, a cutoff of 320 eV and the PAW files Cd, H and Te_GW. The start is the lowest state of this charge in an earlier search of many sites, shapes and spins, in r²SCAN and HSE06. Its relaxation is in the meta-GGA r²SCAN, as a closed shell. That state's bonds, charges and core levels are used to choose at most three atoms, within 5.5 Å of the defect. On that structure, r²SCAN, the screened hybrid HSE06 and the GGA PBEsol give each one's binding energy as the difference of two total energies (ΔSCF), without and with a whole core hole. Its electron leaves the cell, the valence electrons relax, and the atoms and the other core electrons are held. The hole has no spin, and there is no spin–orbit coupling. Such an energy holds a constant of the PAW file, so only its shift is given, from a reference in the same supercell. Our own code aligns each cell with the perfect one by its far atoms' core levels, and takes out the potential of a charged defect's images, as Kumagai and Oba's point charges (Phys. Rev. B 89, 195205) in the crystal's calculated static permittivity. Bader charges are from critic2, with the smooth valence density summed in the whole density's basins, so they can differ from all-electron ones. The warm-ups start from neutral atoms' density, which in a charged cell draws a harmless warning from VASP's mixer (BRMIX).", "definitions": "A positive shift is to a higher binding energy. It's that between two peaks of one sample, with one Fermi level, in the limit of few defects. A defect that moves the Fermi level also moves all the peaks together, which isn't counted. A charged defect's own potential is counted, with no screening by free carriers or by a nearby defect of the other sign. The initial-state part is from the Kohn–Sham core level in the ground state, and the screening part is the rest, which is negative where the electrons screen the hole better than at the reference. The final state is the one that an SCF with a closed shell reached, and there are no satellites, widths or intensities. Few atoms lie beside a dilute defect, so a shift doesn't show that its peak could be seen. A small v is a vacancy.", "lab_check": "This method missed its lab check, whose mark was a mean miss of 25%. On 36 shifts of a host's atom with one or two known bonds changed, r²SCAN's mean miss was 0.63 eV, or 56% of the measured shifts' mean size (59% in HSE06 and 52% in PBEsol). Of the 34 that were measured at 0.3 eV or more, it gave 33 the right sign and 1 almost no shift, but it gave the smaller shift of Si–H in silicon the wrong sign. All are lines of O, C, Si, Ge or As, so no metal's line was checked, and none was measured at a lone defect in a bulk crystal. They are of the same bond at a surface, at an interface or in a film, where its strain, screening and charge differ. Our shift was too large in 13 of the 14 where our defect was charged (mostly O–H), and too small in 15 of the 22 where it was neutral. On 6 shifts between two forms of a guest, mostly in heavily doped or implanted samples, r²SCAN's mean miss was 2.55 eV (89%), with every sign right. Most of that miss is from two shifts in SiO₂ between forms of opposite charge, which it made about 2.5 times too large.", "known_error": "In our tests in r²SCAN, a cell about twice as large moved 35 shifts at 16 charged defects by a mean 0.02 eV (1.5% of their mean size) and at most 0.08, and 12 shifts at 6 neutral ones by a mean 0.04 eV (6%) and at most 0.15, at a deep defect in silicon. A cutoff of 600 eV with harder PAW files for the light elements moved 20 shifts by a mean 0.01 eV (0.7%). Like atoms' core levels in the perfect cells differ by up to 0.04 eV, and mostly by under 0.01, so a shift of under 0.1 eV means little. Searching 61 defects again, with three times the random moves, found a lower state at 7 of their 183 stable charges (4%).", "notes": ["H has no core level."], "lines": [{"line": "Cd 3d", "atom": "Cd2", "which": "the Cd whose bonds the defect changes most, or one of several such, which is on or near a site of its own, 1.9 Å from the nearest part of the defect", "neighbours_in_r²SCAN": "1 H at 1.95 Å and 3 Te at 2.84 to 2.96 Å", "Bader_charge_in_r²SCAN_e": 0.66, "against": "the line of Cd in the perfect crystal", "shift_eV": {"r²SCAN": 0.4, "HSE06": 0.44, "PBEsol": 0.37}, "agreement_between_methods": "The three methods agree on the sign. They span 0.07 eV, or 17% of their mean size.", "parts_in_r²SCAN_eV": {"initial_state": 0.37, "screening": 0.03}, "alignment_and_images_included_in_r²SCAN_eV": 0.14, "reference_sites_in_r²SCAN": [{"neighbours": "4 Te at 2.84 Å", "Bader_charge_e": 0.6}]}, {"line": "Te 3d", "atom": "Te17", "which": "of the Te at and around the defect, the one with the largest initial-state shift, which is on or near a site of its own, 4.7 Å from the nearest part of the defect", "neighbours_in_r²SCAN": "4 Cd at 2.76 to 2.87 Å", "Bader_charge_in_r²SCAN_e": -0.58, "against": "the line of Te in the perfect crystal", "shift_eV": {"r²SCAN": 0.37, "HSE06": 0.38, "PBEsol": 0.34}, "agreement_between_methods": "The three methods agree on the sign. They span 0.04 eV, or 11% of their mean size.", "parts_in_r²SCAN_eV": {"initial_state": 0.36, "screening": 0.01}, "alignment_and_images_included_in_r²SCAN_eV": 0.13, "reference_sites_in_r²SCAN": [{"neighbours": "4 Cd at 2.84 Å", "Bader_charge_e": -0.6}]}, {"line": "Cd 3d", "atom": "Cd5", "which": "of the Cd at and around the defect, the one with the largest initial-state shift, which is on or near a site of its own, 3.5 Å from the nearest part of the defect", "neighbours_in_r²SCAN": "3 Te at 2.76 Å", "Bader_charge_in_r²SCAN_e": 0.57, "against": "the line of Cd in the perfect crystal", "shift_eV": {"r²SCAN": 0.73, "HSE06": 0.76, "PBEsol": 0.67}, "agreement_between_methods": "The three methods agree on the sign. They span 0.09 eV, or 12% of their mean size.", "parts_in_r²SCAN_eV": {"initial_state": 0.65, "screening": 0.08}, "alignment_and_images_included_in_r²SCAN_eV": 0.14, "reference_sites_in_r²SCAN": [{"neighbours": "4 Te at 2.84 Å", "Bader_charge_e": 0.6}]}], "structure_in_r²SCAN": {"shape": "One H lies between the sites, with 2 Cd at 1.95 Å. A 4-fold site of Te is empty, 1.09 Å from the H.", "largest_force_eV_per_Å": 0.02, "triplet_above_the_closed_shell_at_this_structure_and_k_point_eV": 1.66, "nearest_and_most_shifted_atoms": {"columns": "atom, x, y and z (Å from the defect's middle), Bader charge (e), and initial-state shift (eV; Cd 3d and Te 3d) from its own site in the perfect crystal, or for one of the defect's own atoms from its reference", "rows": ["H1 -0.547 0.000 0.000 -0.38 –", "Cd2 -1.163 -1.305 -1.306 +0.66 +0.37", "Cd3 -1.164 1.308 1.308 +0.66 +0.37", "Cd4 2.594 2.042 -2.044 +0.57 +0.65", "Cd5 2.596 -2.044 2.043 +0.57 +0.65", "Te6 -2.736 3.251 -0.038 -0.60 +0.20", "Te7 -2.736 0.036 -3.252 -0.60 +0.19", "Te8 -2.736 -0.039 3.251 -0.59 +0.20", "Te9 -2.736 -3.252 0.037 -0.59 +0.20", "Te10 0.450 -3.059 -3.058 -0.60 +0.30", "Te11 0.451 3.059 3.059 -0.60 +0.30", "Cd12 -4.433 1.679 -1.680 +0.59 +0.14", "Cd13 -4.435 -1.681 1.679 +0.59 +0.15", "Te14 0.506 -3.318 3.318 -0.58 +0.35", "Te15 0.505 3.318 -3.318 -0.58 +0.35", "Te16 3.878 3.315 0.041 -0.58 +0.36", "Te17 3.879 -0.042 -3.316 -0.58 +0.36", "Te18 3.880 -3.318 -0.041 -0.59 +0.36", "Te19 3.880 0.040 3.318 -0.59 +0.36"]}, "primitive_cell_Å": ["3.2787 -3.2787 0.0000", "-3.2787 0.0000 -3.2787", "3.2787 3.2787 0.0000"], "supercell_matrix": [[-3, -6, -3], [-3, 0, 3], [-3, 0, -3]], "nearest_image_Å": 19.7}, "run_times": ["r²SCAN relaxation in VASP, with core levels and a triplet's single point (216 atoms): 4,401 s on 16 vCPUs (AMD EPYC).", "r²SCAN relaxation of the perfect cell in VASP, with core levels (216 atoms): 1,719 s on 16 vCPUs (AMD EPYC).", "r²SCAN single point in VASP, and its Bader charges in critic2, 2 runs (216 atoms): 1,354 to 2,111 s each on 16 vCPUs (AMD EPYC).", "r²SCAN single points without a core hole and with each, in VASP, from a semilocal warm-up, 3 runs (216 atoms): 1,744 to 6,074 s each on 16 vCPUs (AMD EPYC, Intel Xeon).", "HSE06 single point without a core hole, in VASP, from a semilocal warm-up, 2 runs (216 atoms): 5,432 to 8,920 s each on 16 vCPUs (AMD EPYC, Intel Xeon).", "HSE06 single point with a core hole, in VASP, from a semilocal warm-up, 5 runs (216 atoms): 4,794 to 8,454 s each on 16 vCPUs (AMD EPYC, Intel Xeon).", "PBEsol single points without a core hole and with each, in VASP, from a semilocal warm-up, 3 runs (216 atoms): 1,318 to 3,177 s each on 16 vCPUs (AMD EPYC, Intel Xeon).", "PBEsol single point without a core hole, in VASP, from a semilocal warm-up (216 atoms): 646 s on 16 vCPUs (Intel Xeon)."]}